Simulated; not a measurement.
{"formula": "Nb3InB2", "space_group": "P6_3/mmc", "property": "Bader charges", "method": {"name": "r²SCAN, with Bader's analysis of the density", "program": "our DFT code", "known_error": "In our tests on over 100 crystals, our DFT code's and VASP's mean charges of an element differed by 0.01 e in the median, and by about 0.3 e at most, in perchlorates, where our DFT code's match a calculation with all the electrons."}, "notes": ["Sites are numbered by element in the order of the structure's list, and are given only where an element's atoms differ by 0.05 e or more.", "A Bader charge is not an oxidation state: in a salt it's usually smaller, and in an alloy it also counts how the atoms share the space.", "Our own script averages the atoms' charges, and gives any maximum of the density on a bond between two like atoms of a non-metal or metalloid to those atoms.", "Electrons between the atoms, as in an electride, count as an atom's unless the density has a maximum there."], "structure": {"cell": {"a": 3.287, "c": 19.519}, "sites": [["Nb", "2a", 0, 0, 0], ["Nb", "4f", "1/3", "2/3", 0.128], ["In", "2b", 0, 0, 0.25], ["B", "4f", "1/3", "2/3", 0.5693]], "relaxed_in": "r²SCAN", "starting_structure": "a calculated one from the Open Quantum Materials Database"}, "values": {"mean_charges_e": {"Nb": 1.23, "In": -0.54, "B": -1.58}, "charges_of_unlike_sites_e": {"Nb1": 1.45, "Nb2": 1.13}, "mean_basin_volumes_Å3": {"Nb": 14.1, "In": 24.3, "B": 12.4}}, "ground_state": {"method": "r²SCAN", "program": "our DFT code", "energy_above_hull_meV_per_atom": 77, "magnetic_order": "none"}, "run_times": {"this_property": ["Our DFT code, r²SCAN single point with Bader charges (12 atoms, 675 k-points): 42 s on 4 vCPUs (Intel Xeon)."]}}